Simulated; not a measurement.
{"formula": "MnSb3(PO4)4", "space_group": "Pm", "property": "Mössbauer parameters", "of": {"nucleus": "121Sb"}, "method": {"name": "r²SCAN", "program": "dft", "known_error": "In our tests its isomer shifts missed 16 measured ones by 0.5 mm/s on average, and its quadrupole couplings missed 83 measured ones of various elements, three of them Sb's, by 10% in the median."}, "notes": ["The parameters are for atoms at rest. Velocities are for the γ ray of 37.13 keV. They are calculated without the U, on the structure and in the magnetic order that r²SCAN+U gave. The coupling is eQVzz, for the ground level's tabulated quadrupole moment Q of −543 mb (Stone, IAEA, INDC(NDS)-0833, 2021). A site's number counts its element's sites in the structure's order.", "The hyperfine field rests on the calculated magnetic order, leaves out its orbital and dipolar parts, and isn't given as a value. At Sb in Pd₂MnSb it was 15% too large (Phys. Rev. C 13, OSTI 7362589).", "The isomer shift is against InSb, from the density at the nucleus by a straight line that is fitted to the measured shifts of 16 sites. In our tests that line put InSb itself at +0.47 mm/s, and not at zero. How well it ranks similar crystals hasn't been tested.", "Spin–orbit coupling is left out, which can move the gradients at and beside Sb. In our tests it moved some heavy elements' by next to nothing, and Bi's in Bi₂Se₃ by over half.", "The gradients are those of the magnetic state, whose order, uneven filling of the orbitals or slight distortion can give a site a gradient or an asymmetry that the structure's symmetry forbids.", "The remaining notes are on the crystal's structure and ground state.", "r²SCAN+U can choose the wrong magnetic order, or give one to a crystal that really has none."], "caution": "The crystal's structure or ground state is in some doubt; see the notes after the results.", "structure": {"cell": {"a": 4.99, "b": 6.553, "c": 9.837, "beta": 96.66}, "sites": [["Mn", "1a", 0.2093, 0, -0.0147], ["Sb", "1a", 0.2293, 0, 0.4391], ["Sb", "1b", 0.7554, 0.5, 0.1106], ["Sb", "1b", 0.83, 0.5, 0.5962], ["P", "1a", 0.7671, 0, 0.1753], ["P", "1a", 0.8493, 0, 0.6865], ["P", "1b", 0.192, 0.5, 0.8948], ["P", "1b", 0.2351, 0.5, 0.3786], ["O", "1a", 0.1235, 0, 0.6253], ["O", "1a", 0.4584, 0, 0.1541], ["O", "1a", 0.8482, 0, 0.3325], ["O", "1a", 0.9189, 0, 0.8411], ["O", "1b", 0.1789, 0.5, 0.7369], ["O", "1b", 0.1381, 0.5, 0.2265], ["O", "1b", 0.5407, 0.5, 0.3957], ["O", "1b", 0.893, 0.5, 0.9278], ["O", "2c", 0.1117, 0.3208, 0.4561], ["O", "2c", 0.3354, 0.306, 0.9538], ["O", "2c", 0.8924, 0.1823, 0.1075], ["O", "2c", 0.6833, 0.1876, 0.6346]], "relaxed_in": "r²SCAN+U (U = 1.7 eV on Mn)", "starting_structure": "a calculated one from the Materials Project"}, "values": {"sites": {"Sb1": {"isomer_shift_mm_per_s": -5.96, "quadrupole_coupling_mm_per_s": 15.07, "Vzz_1e21_V_per_m2": -34.4, "asymmetry": 0.09, "Vzz_axis": "at 39° to its shortest bond (to O)", "contact_hyperfine_field_T": null}, "Sb2": {"isomer_shift_mm_per_s": -7.03, "quadrupole_coupling_mm_per_s": 13.0, "Vzz_1e21_V_per_m2": -29.7, "asymmetry": 0.14, "Vzz_axis": "at 33° to its shortest bond (to O)", "contact_hyperfine_field_T": null}, "Sb3": {"isomer_shift_mm_per_s": -10.39, "quadrupole_coupling_mm_per_s": -7.17, "Vzz_1e21_V_per_m2": 16.4, "asymmetry": 0.24, "Vzz_axis": "at 87° to its shortest bond (to O)", "contact_hyperfine_field_T": null}}, "mean_isomer_shift_mm_per_s": -7.8}, "ground_state": {"method": "r²SCAN+U", "program": "dft", "energy_above_hull_meV_per_atom": 86, "magnetic_order": "ferromagnetic", "kind_of_order_is_decided_in_this_method": false}, "notes_on_the_results": {"notes": ["At Sb1 the calculation gives a contact hyperfine field of −0.8 T, counted as positive along the crystal's net spin moment.", "At Sb2 the calculation gives a contact hyperfine field of −0.8 T, counted as positive along the crystal's net spin moment.", "At Sb3 the calculation gives a contact hyperfine field of −10.7 T, counted as positive along the crystal's net spin moment.", "By Löwdin's projections, Sb1's valence shell holds 1.76 s and 1.69 p electrons, of which the p orbital along the axis of Vzz holds 0.75 electrons, and the two across it 0.47 each on average; Sb2's valence shell holds 1.79 s and 1.65 p electrons, of which the p orbital along the axis of Vzz holds 0.70 electrons, and the two across it 0.48 each on average; Sb3's valence shell holds 1.85 s and 1.48 p electrons, of which the p orbital along the axis of Vzz holds 0.44 electrons, and the two across it 0.52 each on average. These counts move charge from anions to cations, so they compare only between sites with like neighbours, and to about 0.03 electron. In our tests such counts followed large changes of a gradient, but not always those of about 10%. In a few test crystals an s electron was worth about −19 mm/s of shift, and a p electron +1.", "The remaining notes are on the crystal's structure and ground state.", "The crystal's relaxation moved far from the starting structure.", "The magnetic order is undecided, since the lowest states are too close to rank with confidence.", "The electrons with a U may settle in several states, and this is the lowest that a search found in this cell.", "The ground state's Fermi level lies about 0.3 eV below a gap of about 2.8 eV, with 1 hole between them for every 24 atoms. A functional without exact exchange, or a high symmetry, can spread out a carrier that the real crystal traps.", "The crystal comes out as a metal with its U, which suits insulators: a U favours moments, and an order of charges or orbitals that would open a gap can be missed."]}, "run_times": {"this_property": ["r²SCAN single point (24 atoms, 30 k-points, spin-polarised): 70 s on 4 vCPUs (AMD EPYC).", "r²SCAN single point, 2 runs (24 atoms, 288 k-points, spin-polarised): 2.9 to 3.6 min each on 16 vCPUs (AMD EPYC).", "r²SCAN single point with electric field gradients, 2 runs (24 atoms, spin-polarised): 96 s (288 k-points) and 3.8 min (600 k-points) on 16 vCPUs (AMD EPYC).", "Together these used 3.2 vCPU-hours."]}}